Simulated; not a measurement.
{"formula": "TaCo3", "space_group": "Pm-3m", "property": "core-level shift in X-ray photoemission", "of": {"line": "Ta 4f", "reference": "tantalum, in space group 229"}, "method": {"name": "r²SCAN without spin–orbit coupling, with a core electron lifted to the Fermi level on one atom in a supercell of 64 atoms, and the valence electrons relaxed (ΔSCF). Our own script subtracts the reference crystal's result", "program": "VASP 6.6.1", "known_error": "Our only tests on magnets were ten lines of Fe, Co, Ni, NiO, Co₃Sn₂S₂, CuBi₂O₄ and VN (to which r²SCAN gives moments), of which divalent Cu's lay 1.5 eV below the measured one, and the others from 0.7 below to 0.4 above, while in ionic oxides without moments most lines were about 1 eV too high."}, "notes": ["A positive shift is a higher binding energy than the reference's. The initial-state part is from the level's depth in the ground state, and the screening part is positive where the hole is screened less well than in the reference. Satellites, vibrations and surfaces are left out.", "The level's depth is from the crystal's own cell, and the screening part from two runs of the supercell with the same settings, with the hole and without. There the hole's atom is a species of its own, and the others may have softer PAW files.", "The reference was calculated at its measured structure.", "The remaining notes are on the crystal's structure and ground state.", "A real form can lie above another if it is made at high pressure or temperature. DFT can also misrank two forms, as r²SCAN puts rutile above anatase, and hcp Co above bcc.", "r²SCAN puts the magnetic metals Cr, Fe and Co too low in energy beside many of their compounds, so one that has been made can seem unstable, most of all where that element is among its competing phases.", "r²SCAN can give a metal moments that are too large, or that the real one lacks, and can choose the wrong order."], "caution": "The crystal's structure or ground state is in some doubt; see the notes after the results.", "values": {"binding_energy_from_the_fermi_level_eV": 22.62, "binding_energy_shift_eV": 1.02, "initial_state_part_eV": 0.76, "screening_part_eV": 0.26, "counted_from": "the Fermi level", "reference_counted_from": "the Fermi level"}, "structure": {"cell": {"a": 3.619}, "sites": [["Ta", "1a", 0, 0, 0], ["Co", "3c", 0, 0.5, 0.5]], "relaxed_in": "r²SCAN", "starting_structure": "a measured one from the Crystallography Open Database"}, "ground_state": {"method": "r²SCAN", "program": "our DFT code", "energy_above_hull_meV_per_atom": 28, "magnetic_order": "ferromagnetic"}, "notes_on_the_results": {"notes": ["The spins were started in the crystal's ferromagnetic order. The reference, tantalum, is calculated with no moments allowed, so any shift includes what the moments themselves do.", "The remaining notes are on the crystal's structure and ground state.", "Another structure of this formula, a measured one (COD 1538487) in space group R-3m, lies 7 meV per atom below the crystal."]}, "run_times": {"this_property": ["VASP, r²SCAN ground state with its core levels, 2 runs: 19 s (1 atom, 23×23×23 k-mesh) and 77 s (4 atoms, 4,394 k-points, spin-polarised) on 16 vCPUs.", "VASP, r²SCAN ΔSCF core-level binding energy from a ground state and a core-hole run, 2 runs: 5.0 min (27 atoms, 4×4×4 k-mesh) and 21 min (64 atoms, 3×3×3 k-mesh, spin-polarised) on 16 vCPUs (Intel Xeon).", "Together these used 7.2 vCPU-hours.", "Its runs, timed or not, include those on its reference."]}}